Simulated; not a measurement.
{"formula": "K2Co2PtO6", "space_group": "C2/m", "property": "spin–orbit splittings at the band edges", "method": {"name": "r²SCAN with spin–orbit coupling", "program": "dft", "known_error": "In our tests on 11 semiconductors with no atom heavier than tellurium, r²SCAN's split-off energies were typically 5% under the measured ones (in Carrier and Wei, arXiv:cond-mat/0403409), while its gaps are usually too narrow, and its spin splittings have had only one test against measurement (Sakano et al., arXiv:1205.3005)."}, "notes": ["The bands, and so the gap, were made self-consistent with spin–orbit coupling, with no atom moved.", "The crystal has an inversion, which with time reversal keeps every level twofold, so no band's spins are split.", "Coordinates of k are in the reciprocal axes of the conventional cell.", "The remaining notes are on the crystal's structure and ground state.", "In a compound of low-spin Fe, Co or Ni without moments, the gap in r²SCAN+U can be too wide as well as too narrow."], "structure": {"cell": {"a": 5.124, "b": 8.883, "c": 6.254, "beta": 105.63}, "sites": [["K", "4g", 0, 0.1662, 0], ["Co", "4h", 0, 0.3338, 0.5], ["Pt", "2c", 0, 0, 0.5], ["O", "4i", 0.2922, 0, 0.3371], ["O", "8j", 0.2257, 0.1724, 0.6619]], "relaxed_in": "r²SCAN+U (U = 2.3 eV on Co)", "starting_structure": "a guess, made by putting other elements into another crystal's structure, and relaxing or resizing it with learned potentials"}, "values": {"r²SCAN_gap_without_the_coupling_eV": 1.87, "r²SCAN_gap_with_the_coupling_eV": 1.86, "valence_top_at": "near k = (0.14, 0.46, 0.4)", "conduction_bottom_at": "near k = (0.26, 0.85, 0.22)", "valence_spin_splitting_meV": 0, "valence_spin_splitting_coefficient_α_eV_Å": 0, "conduction_spin_splitting_meV": 0, "conduction_spin_splitting_coefficient_α_eV_Å": 0}, "ground_state": {"method": "r²SCAN+U", "program": "dft", "energy_above_hull_meV_per_atom": 0, "magnetic_order": "none"}, "notes_on_the_results": {"notes": ["Without the coupling, neither edge is a threefold level that lies clear of the other bands, so no split-off energy is given."]}, "run_times": {"this_property": ["r²SCAN single point, 2 runs (11 atoms): 9 s (80 k-points) and 26 s (320 k-points) on 4 vCPUs (Intel Xeon).", "r²SCAN single point with band energies, 4 runs (11 atoms, 80 k-points): from 8 s (bands at 17 k-points) to 19 s (bands at 116 k-points) on 4 vCPUs (Intel Xeon), summing to 51 s.", "r²SCAN+SOC single point with band energies (11 atoms, 80 k-points, with a search for the band edges over many further k-points): 21 s on 16 vCPUs (Intel Xeon).", "Together these used 11 vCPU-minutes."]}}